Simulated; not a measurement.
{"formula": "Cu3NbTe4", "space_group": "P-43m", "property": "dielectric response", "method": {"name": "r²SCAN perturbation theory for the field, and r²SCAN+rVV10 finite displacements for the vibrations, at 0 K", "program": "dft", "known_error": "In our tests against measurements, in r²SCAN, electronic permittivities over 5, in transition metals' compounds, were typically 16% too high (12 crystals), and static ones under 20 in those compounds were 13% off (10, mostly measured at room temperature)."}, "notes": ["In our tests on crystals that have gaps under 1.5 eV and no Pb or Bi, the electronic permittivity was up to 40% off.", "Our six compounds of Cu had electronic permittivities 15 to 38% too high.", "The indices and the reflectance, at normal incidence, hold well below the gap and above the vibrations, and the polarisability is by Clausius and Mossotti's relation.", "Tensors have x along a and y in the plane of a and b, and a Born tensor is that of the atom at its site's listed position, with a row for each direction of the field.", "The listed frequencies are harmonic, at Γ and transverse, with each degenerate set given once. Stability away from Γ wasn't calculated.", "The static permittivity is for a cell that keeps its shape, so it leaves out any part from a piezoelectric strain.", "The values leave out spin–orbit coupling.", "The remaining notes are on the crystal's structure and ground state.", "r²SCAN+rVV10 puts Cu's and Ag's filled d levels too high, so such a compound's gap is typically 0.6 to 1.1 eV too narrow, and can close."], "values": {"static_permittivity": 9.79, "electronic_permittivity": 9.43, "ionic_permittivity": 0.36, "refractive_index": 3.07, "principal_refractive_indices": [3.07, 3.07, 3.07], "birefringence": 0.0, "reflectance_below_the_gap": 0.259, "electronic_polarisability_Å3_per_formula_unit": 36.3, "static_permittivity_tensor": [[9.79, 0, 0], [0, 9.79, 0], [0, 0, 9.79]], "electronic_permittivity_tensor": [[9.43, 0, 0], [0, 9.43, 0], [0, 0, 9.43]], "born_charges_e": [{"site": "Cu", "mean": 0.22, "tensor": [[0.27, 0, 0], [0, 0.2, 0], [0, 0, 0.2]]}, {"site": "Nb", "mean": 1.05}, {"site": "Te", "mean": -0.43, "tensor": [[-0.43, -0.61, -0.61], [-0.61, -0.43, -0.61], [-0.61, -0.61, -0.43]]}], "infrared_active_frequencies_cm-1": [102, 144, 173, 264], "permittivity_that_each_adds": [0.24, 0.0, 0.01, 0.11], "other_optical_frequencies_cm-1": [65, 134, 167, 178], "highest_polar_longitudinal_frequency_cm-1": 265}, "structure": {"cell": {"a": 5.905}, "sites": [["Cu", "3c", 0, 0.5, 0.5], ["Nb", "1b", 0.5, 0.5, 0.5], ["Te", "4e", 0.2407, 0.2407, 0.2407]], "relaxed_in": "r²SCAN+rVV10", "starting_structure": "a calculated one from the Materials Project"}, "ground_state": {"method": "r²SCAN+rVV10", "program": "dft", "energy_above_hull_meV_per_atom": 0, "magnetic_order": "none"}, "notes_on_the_results": {"notes": ["Of the 0.36 that the ions add to the mean permittivity, 0.24 comes from the vibration at 102 cm⁻¹ (kinetic energy 76% Te, 12% Nb and 12% Cu) and 0.11 from that at 264 cm⁻¹ (64% Nb and 30% Te). The polar vibrations' mean frequency, weighted by what each adds and taken over inverse squares, is 120 cm⁻¹.", "The lowest optical vibration's kinetic energy is 63% Te and 37% Cu, and the highest one's 64% Nb and 30% Te."]}, "run_times": {"this_property": ["r²SCAN+rVV10 finite-difference Γ-point phonons with their ground state (8 atoms, 5×5×5 k-mesh): 49 s on 16 vCPUs (AMD EPYC).", "r²SCAN DFPT permittivity and Born charges with their ground state (8 atoms, 5×5×5 k-mesh, 10×10×10 k-mesh for the field's response in a reduced basis): 4.5 min on 4 vCPUs (AMD EPYC).", "Together these used 31 vCPU-minutes."]}}